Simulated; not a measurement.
{"defect": "Si in place of C (an antisite)", "place": "2.0 Å into the 4H-SiC from interface 1, 4H-SiC(11-20) under SiO₂", "stack": "SiO₂ on 4H-SiC(11-20)", "series": ["Si on the C site of 4H-SiC in a stack of SiO₂ on 4H-SiC(11-20), by its depth at interface 1, 4H-SiC(11-20) under SiO₂"], "model": "The clean cell has 247 atoms and is 10.7 × 10.1 Å in the plane. It repeats 15 Å of 4H-SiC and 11 Å of amorphous SiO₂, with no vacuum. In the plane the 4H-SiC has r²SCAN's lattice constant (a = 3.078 Å). The film is one small, fully bonded network of about 2.2 g/cm³, which stands in for the glass. Interface 1 has seven Si–O, four C–Si and three C–O bonds to the film. Interface 2 has seven Si–O, five C–Si and two C–O bonds to the film. The cell is one of 48 networks that were annealed by switching bonds under a model of springs, with four H atoms on chosen sorts of site. The learned potential PET-MAD relaxed the lowest, and r²SCAN chose among eight for a low energy, a clean gap, a small field in the channel and a usual density. The cell was aged until 47 anneals and pushes with PET-MAD proposed nothing that r²SCAN put 0.01 eV lower. r²SCAN then relaxed its atoms and its period. A real interface has many local structures, and this is only one.", "method": "Plane-wave PAW DFT in our DFT code, with waves that fade out about a cutoff of 510 eV and end at 561, the one k-point (¼, ¼, ¼) and 0.01 eV of Gaussian smearing. The meta-GGA r²SCAN and the screened hybrid HSE06 each relaxed all the atoms, at a fixed lattice. The learned potential PET-MAD, which knows no charge, relaxed 102 starts near this site and proposed 15 forms. Rough neutral single points, and then the relaxed states' orbitals, suggested which charges could be stable with the Fermi level between about -0.3 and 3.4 eV on HSE06's scale below. No charge past ±4 was tried, nor past ±2 in a cell that differs from the clean one only by an O atom or an added H. r²SCAN relaxed the likeliest forms, and some that were built by rule, with the charge +4, +3, +2, +1, 0, −1 or −2. In each charge that it held, it also relaxed any new form among the lowest two that another learned potential found from those forms and 32 or more distortions. That search had two rounds, whose starts and forms are counted together, repeats included. The second had more and other distortions, and handed up to twice as many forms to r²SCAN. HSE06 relaxed the lowest of them and further starts, with the charge +2, +1, 0, −1 or −2. Each charge's lowest state was then solved again, in every functional, with a free spin and a search for lower electronic states. A charge counts only if it stays at the defect. Its periodic images are removed by this study's own solution of Komsa and Pasquarello's model, with a Gaussian charge and a fitted dipole between layers of calculated permittivity, lined up at the far atoms. As a check, HSE06 relaxed each state again in a cell of twice the area, without that search. A layer's band edges are calculated apart, in the same functional on a k-mesh, and lined up by the potential at its inner atoms. They are the bulk material's, and lack a thin layer's confinement, though a monolayer's are those of the lone sheet. A crystal's have r²SCAN's shift from spin–orbit coupling, which nothing else has, and a glass's lie in the tails of its bands. No energy has vibrations or temperature.", "known_errors": "Against 10 measured levels of dangling bonds at Si and SiC under SiO₂, HSE06 was 0.58 eV off on average (28% of the gap). That failed our check, as it did no better between like cases than predicting no change. On Si its +1/0 levels were on average 0.31 eV too low (28%), and its 0/−1 levels 0.13 eV too high (12%). On SiC those of a C adatom over a second-layer C, which may not be the measured centre, were 2.01 eV too high (62%). On the hollow site, which was tried afterwards, its +1/0 level was 0.43 eV too low (13%), and its 0/−1 level 0.92 eV too high (28%). Against 46 measured levels of main-group defects in bulk crystals, placed in the middle of such stacks' channels, HSE06 gave a value for 43, and was 0.13 eV off on average (7% of the gap). That missed our marks, but beat predicting no change between like cases. Against 24 measured levels of transition metals placed likewise, HSE06 was 0.18 eV off on average (13% of the gap). That passed our check. Against 9 measured levels in insulators, which are less surely assigned, HSE06 gave a value for 7, and was 0.54 eV off on average (8% of the insulator's calculated gap), mostly too low. That missed our marks, but beat predicting no change between like cases. Against 36 measured valence offsets at insulators, HSE06 was 0.73 eV off on average (36% of their size), mostly too low. That missed our marks, but beat predicting no change between like cases. HSE06's isotropic hyperfine couplings were a median of 22% from 9 measured ones. That missed our marks, but beat predicting no change between like cases. A 4×4 k-mesh moved r²SCAN's formation energies of seven defects by up to 0.03 eV (about 1%) in a stack on Si that is 12 Å wide, and a Si vacancy's by 0.18 eV (about 5%) in one of 11 Å. The search for forms had one round unless the method says two, and it can miss a lower one, above all in a glass. After one round, a harder search put some charge over 0.1 eV lower in r²SCAN in 18 of 70 random defects, by 0.55 eV on average (19% of those formation energies) and up to 1.3. After two, a third round did so in 8 of 50 others, by 0.47 eV on average (23% of those formation energies) and up to 1.0. A state with fewer than two unpaired electrons had our DFT code's light search for lower electronic states, and its standard one lowered none of 180 such states. In 139 defects, VASP's r²SCAN levels on the same structures differed by 0.02 eV on average (0.8% of the first layer's HSE06 gap).", "notes": ["In HSE06 these atoms have left their sites in the clean stack, by up to 1.9 Å: in charge +2, +1, 0, −1 and −2, O241. The energies and levels of such a charge include that rearrangement.", "At a level outside the gap of 4H-SiC, one of the two charges would in time give its carrier to those bands. It stays at the defect here, since this thin cell's gap is wider or its own atoms hold it."], "conventions": "Edges, levels and orbitals count from each functional's own valence edge of 4H-SiC, where that layer comes nearest to the defect. A formation energy has the Fermi level there, and exchanges atoms with Si and graphite. A solid element has its r²SCAN structure, a dense k-mesh, and no spin unless it's Cr, Mn, Fe, Co or Ni. Atoms keep their numbers in the clean stack. The near atoms' places count from the defect's centre, with z across the layers. Each is at its periodic image nearest that, so a bond may cross the cell's edge. An IAO charge is an atom's charge in our DFT code's intrinsic atomic orbitals. A distortion includes any shift of whole layers against each other, which so small a cell can exaggerate.", "the_site_in_the_clean_stack_in_HSE06": {"atoms": [{"atom": "C132", "bonds_angstrom": ["Si 1.813", "Si 1.871", "Si 1.873", "Si 1.881"], "bond_angles_degrees": [104.2, 107.3, 107.4, 110.8, 113.0, 113.6], "iao_charge": -1.11}]}, "band_edges_eV": {"HSE06": {"4H-SiC": {"valence": 0.0, "conduction": 3.13}, "amorphous SiO₂": {"valence": -2.4, "conduction": 5.07}}, "HISS": {"4H-SiC": {"valence": 0.0, "conduction": 3.67}, "amorphous SiO₂": {"valence": -2.72, "conduction": 5.82}}, "TASK": {"4H-SiC": {"valence": 0.0, "conduction": 2.96}, "amorphous SiO₂": {"valence": -2.22, "conduction": 6.28}}, "r²SCAN": {"4H-SiC": {"valence": 0.0, "conduction": 2.6}, "amorphous SiO₂": {"valence": -1.99, "conduction": 4.37}}, "G₀W₀ from HSE06, in the bulk crystal, on HSE06's scale, with no like correction to the defect's levels": {"known_error": "G₀W₀'s edges aren't shown to be better than the hybrids'. It has no vertex terms or vibrations, its gap of Si is 1.41 eV, or 26% over the 1.12 measured at room temperature, and a start from r²SCAN made seven crystals' gaps 6 to 15% narrower.", "4H-SiC": {"valence": -0.68, "conduction": 3.01}}}, "lowest held charges as the Fermi level rises through the gap of 4H-SiC": {"HSE06": ["+2", "+1", "0"], "HISS": ["+2", "+1", "0", "−1"], "TASK": ["+2", "0"], "r²SCAN": ["+2", "+1", "0"]}, "charge_transition_levels": [{"charges": "+2/+1", "eV": {"HSE06": 0.73, "HISS": 0.95, "TASK": 0.44, "r²SCAN": 0.33}, "against 4H-SiC": {"in the gap": ["HSE06", "HISS", "TASK", "r²SCAN"]}, "in_HSE06": {"both_charges_can_be_the_lowest": true, "mass_weighted_distortion_angstrom_root_u": 1.5, "from the edges of 4H-SiC, eV": {"over_valence": 0.73, "under_conduction": 2.4}, "from the edges of amorphous SiO₂, eV": {"over_valence": 3.13, "under_conduction": 4.34}, "at the fixed atoms of charge +2": {"vertical_level_eV": 1.29, "relaxation_energy_eV": 0.56}, "at the fixed atoms of charge +1": {"vertical_level_eV": 0.25, "relaxation_energy_eV": 0.48}, "eV in a cell of twice the area": 0.85}}, {"charges": "+1/0", "eV": {"HSE06": 0.73, "HISS": 1.03, "TASK": 0.32, "r²SCAN": 0.4}, "against 4H-SiC": {"in the gap": ["HSE06", "HISS", "TASK", "r²SCAN"]}, "in_HSE06": {"both_charges_can_be_the_lowest": true, "mass_weighted_distortion_angstrom_root_u": 9.8, "note": "The two charges differ in their bonds, so the distortion and any relaxation energy include that rebonding, which may have a barrier.", "from the edges of 4H-SiC, eV": {"over_valence": 0.73, "under_conduction": 2.4}, "from the edges of amorphous SiO₂, eV": {"over_valence": 3.13, "under_conduction": 4.34}, "at the fixed atoms of charge +1": {"vertical_level_eV": 1.92, "relaxation_energy_eV": 1.19}, "at the fixed atoms of charge 0": {"vertical_level_eV": -0.07, "relaxation_energy_eV": 0.8}, "eV in a cell of twice the area": 0.71}}, {"charges": "0/−1", "eV": {"HSE06": 3.26, "HISS": 3.64, "TASK": 3.02, "r²SCAN": 2.72}, "against 4H-SiC": {"over the conduction edge": ["HSE06", "TASK", "r²SCAN"], "in the gap": ["HISS"]}, "in_HSE06": {"both_charges_can_be_the_lowest": true, "mass_weighted_distortion_angstrom_root_u": 2.5, "note": "The two charges differ in their bonds, so the distortion and any relaxation energy include that rebonding, which may have a barrier.", "from the edges of 4H-SiC, eV": {"over_valence": 3.26, "under_conduction": -0.12}, "from the edges of amorphous SiO₂, eV": {"over_valence": 5.66, "under_conduction": 1.82}, "at the fixed atoms of charge −1": {"vertical_level_eV": 2.25, "relaxation_energy_eV": 1.01}, "eV in a cell of twice the area": 3.24}}, {"charges": "−1/−2", "eV": {"HSE06": 3.45, "HISS": 3.91, "TASK": 3.18, "r²SCAN": 3.04}, "against 4H-SiC": {"over the conduction edge": ["HSE06", "HISS", "TASK", "r²SCAN"]}, "in_HSE06": {"both_charges_can_be_the_lowest": true, "mass_weighted_distortion_angstrom_root_u": 1.8, "from the edges of 4H-SiC, eV": {"over_valence": 3.45, "under_conduction": -0.32}, "from the edges of amorphous SiO₂, eV": {"over_valence": 5.85, "under_conduction": 1.62}, "at the fixed atoms of charge −2": {"vertical_level_eV": 2.84, "relaxation_energy_eV": 0.61}, "eV in a cell of twice the area": 3.37}}], "U = E(q+1) + E(q−1) − 2E(q), in eV, by q": {"+1": {"HSE06": 0.0, "HISS": 0.08, "TASK": -0.12, "r²SCAN": 0.06}, "0": {"HSE06": 2.52, "HISS": 2.62, "TASK": 2.7, "r²SCAN": 2.32}, "−1": {"HSE06": 0.2, "HISS": 0.26, "TASK": 0.16, "r²SCAN": 0.32}}, "charge_states": [{"charge": "+2", "formation_energy_eV": {"HSE06": 1.1, "HISS": 0.73, "r²SCAN": 1.82}, "in_HSE06": {"net_spin_moment_mu_B": 0, "atoms": [{"atom": "Si248", "bonds_angstrom": {"C146": 1.903, "C154": 2.005, "Si121": 2.196, "Si153": 2.369, "Si141": 2.396}, "iao_charge": 0.3}, {"atom": "C146", "bonds_angstrom": {"Si145": 1.822, "Si153": 1.875, "Si248": 1.903, "Si133": 1.958}, "bond_angles_degrees": [77.7, 102.3, 109.5, 117.7, 121.1, 125.5], "iao_charge": -1.06, "iao_charge_in_the_clean_stack": -1.15}, {"atom": "Si179", "bonds_angstrom": {"O191": 1.577, "O241": 1.602, "O198": 1.607, "O230": 1.783}, "bond_angles_degrees": [96.7, 100.8, 102.1, 104.2, 126.0, 130.4], "iao_charge": 1.81, "iao_charge_in_the_clean_stack": 1.66}, {"atom": "C154", "bonds_angstrom": {"Si153": 1.854, "Si155": 1.858, "Si135": 1.914, "Si248": 2.005}, "bond_angles_degrees": [75.6, 97.4, 110.1, 111.4, 119.3, 128.1], "iao_charge": -1.04, "iao_charge_in_the_clean_stack": -0.63}, {"atom": "O241", "bonds_angstrom": {"Si153": 1.592, "Si179": 1.602}, "bond_angles_degrees": [134.7], "iao_charge": -0.88, "iao_charge_in_the_clean_stack": -0.66}], "new_bonds_angstrom": {"Si121–Si248": 2.2, "Si141–Si248": 2.4, "C146–Si248": 1.9, "Si153–O241": 1.59, "Si153–Si248": 2.37, "C154–Si248": 2.0, "Si179–O230": 1.78}, "broken_bonds_angstrom": {"C146–Si179": 3.4, "C154–O241": 3.17}, "largest_move_of_a_host_atom_angstrom": {"within 5 Å": 1.99, "beyond": 1.53}, "localised_orbitals": [{"eV": 1.07, "spin": "both", "filling": 0.0, "share_on_the_near_atoms": 0.72, "largest_shares": {"Si131": 0.22, "Si248": 0.12, "Si141": 0.12, "C146": 0.07}}], "included_correction_for_periodic_images_eV": 0.37, "near_atoms_angstrom": {"Si248": [-0.28, 0.09, 0.05], "Si141": [2.1, 0.27, -0.18], "C146": [-1.88, -0.53, 0.87], "C154": [-0.56, 1.8, 1.05], "Si121": [-0.86, 0.38, -2.05], "Si153": [-1.09, 0.48, 2.24], "Si131": [0.21, -2.55, -0.13], "O213": [0.32, -0.13, 2.84], "C142": [1.95, 2.15, -0.26], "C122": [-0.77, 2.23, -1.89], "Si135": [-1.61, 2.69, -0.28], "Si155": [1.07, 2.66, 1.32], "C114": [-2.57, -0.36, -1.9], "C152": [2.92, -0.34, 1.4], "Si133": [-3.26, 0.23, -0.29], "C120": [2.84, -0.38, -1.74], "C100": [0.17, -0.36, -3.38], "Si145": [-2.28, -2.27, 1.23], "O241": [-2.19, 0.42, 3.39], "Si179": [-3.78, 0.61, 3.44], "O198": [-3.97, 2.07, 2.8], "O230": [-4.99, -0.39, 2.6], "O191": [-4.09, 0.08, 4.9]}}, "change of HSE06's formation energy in a cell of twice the area, eV": -0.04, "higher_forms_without_the_electronic_search": {"r²SCAN": [{"eV_higher": 1.11, "net_spin_moment_mu_B": 0, "new_bonds_angstrom": {"Si121–Si248": 2.57, "Si131–Si248": 2.43, "Si141–Si248": 2.22, "Si153–O241": 1.58, "C154–Si248": 2.06, "O213–Si248": 1.92}, "broken_bonds_angstrom": {"C154–O241": 3.01}}]}}, {"charge": "+1", "formation_energy_eV": {"HSE06": 1.83, "HISS": 1.68, "r²SCAN": 2.16}, "in_HSE06": {"net_spin_moment_mu_B": 1, "atoms": [{"atom": "Si248", "bonds_angstrom": {"C146": 1.943, "C154": 2.191, "Si121": 2.2, "Si141": 2.35, "Si131": 2.409}, "iao_charge": 0.26}, {"atom": "C146", "bonds_angstrom": {"Si145": 1.825, "Si153": 1.861, "Si133": 1.92, "Si248": 1.943}, "bond_angles_degrees": [78.2, 105.2, 110.3, 117.5, 118.7, 122.2], "iao_charge": -1.1, "iao_charge_in_the_clean_stack": -1.15}, {"atom": "Si179", "bonds_angstrom": {"O191": 1.585, "O241": 1.602, "O198": 1.607, "O230": 1.779}, "bond_angles_degrees": [96.2, 100.3, 102.3, 104.2, 128.5, 129.0], "iao_charge": 1.8, "iao_charge_in_the_clean_stack": 1.66}, {"atom": "C154", "bonds_angstrom": {"Si153": 1.829, "Si155": 1.846, "Si135": 1.888, "Si248": 2.191}, "bond_angles_degrees": [72.7, 98.9, 109.2, 111.9, 120.1, 127.3], "iao_charge": -1.06, "iao_charge_in_the_clean_stack": -0.63}, {"atom": "O241", "bonds_angstrom": {"Si179": 1.602, "Si153": 1.605}, "bond_angles_degrees": [131.2], "iao_charge": -0.88, "iao_charge_in_the_clean_stack": -0.66}], "new_bonds_angstrom": {"Si121–Si248": 2.2, "Si131–Si248": 2.41, "Si141–Si248": 2.35, "C146–Si248": 1.94, "Si153–O241": 1.61, "C154–Si248": 2.19, "Si179–O230": 1.78}, "broken_bonds_angstrom": {"C146–Si179": 3.31, "C154–O241": 3.16}, "largest_move_of_a_host_atom_angstrom": {"within 5 Å": 1.96, "beyond": 1.5}, "hirshfeld_spins": {"Si131": 0.17, "Si141": 0.15, "Si248": 0.13, "C154": 0.1}, "hyperfine_couplings_MHz": [{"atom": "Si131", "isotope": "Si-29", "isotropic": -202.0, "principal_values": [-262.3, -172.2, -171.5]}, {"atom": "Si141", "isotope": "Si-29", "isotropic": -171.8, "principal_values": [-226.4, -145.0, -143.9]}, {"atom": "Si248", "isotope": "Si-29", "isotropic": 95.0, "principal_values": [75.7, 102.3, 107.1]}, {"atom": "C146", "isotope": "C-13", "isotropic": 43.5, "principal_values": [32.1, 32.6, 65.7]}], "localised_orbitals": [{"eV": 0.5, "spin": "up", "filling": 1.0, "share_on_the_near_atoms": 0.76, "largest_shares": {"Si131": 0.14, "Si141": 0.13, "Si248": 0.13, "C154": 0.11}}, {"eV": 1.68, "spin": "down", "filling": 0.0, "share_on_the_near_atoms": 0.76, "largest_shares": {"Si131": 0.16, "Si141": 0.14, "Si248": 0.13, "C154": 0.09}}], "included_correction_for_periodic_images_eV": 0.08, "near_atoms_angstrom": {"Si248": [-0.22, -0.08, 0.06], "Si141": [2.08, 0.33, -0.18], "C146": [-1.93, -0.5, 0.89], "C154": [-0.56, 1.84, 1.06], "Si121": [-0.84, 0.35, -2.01], "Si131": [0.19, -2.45, -0.14], "Si153": [-1.1, 0.52, 2.21], "O213": [0.32, -0.11, 2.82], "C142": [1.97, 2.2, -0.26], "C122": [-0.76, 2.21, -1.88], "Si135": [-1.6, 2.68, -0.27], "Si155": [1.06, 2.68, 1.31], "C114": [-2.56, -0.36, -1.9], "C152": [2.92, -0.32, 1.4], "Si133": [-3.26, 0.23, -0.28], "C120": [2.84, -0.37, -1.74], "C100": [0.17, -0.36, -3.37], "Si145": [-2.29, -2.26, 1.24], "O241": [-2.16, 0.45, 3.41], "Si179": [-3.75, 0.61, 3.42], "O198": [-3.95, 2.08, 2.79], "O230": [-4.97, -0.38, 2.59], "O191": [-4.08, 0.1, 4.88]}}, "change of HSE06's formation energy in a cell of twice the area, eV": 0.07, "higher_forms_without_the_electronic_search": {"r²SCAN": [{"eV_higher": 0.34, "net_spin_moment_mu_B": 1, "new_bonds_angstrom": {"C120–Si248": 1.84, "Si121–Si141": 2.2, "Si131–Si141": 2.45, "Si141–C154": 2.03, "Si141–Si248": 2.3, "C142–Si248": 1.87, "C152–Si248": 1.86, "Si153–O241": 1.59}, "broken_bonds_angstrom": {"C120–Si141": 3.49, "Si141–C142": 3.05, "Si141–C152": 3.29, "C154–O241": 2.92}}, {"eV_higher": 2.38, "net_spin_moment_mu_B": 1, "new_bonds_angstrom": {"Si121–Si248": 2.17, "Si131–Si248": 2.19, "Si141–Si248": 2.17, "Si153–O241": 1.81, "Si153–Si248": 2.21}}]}}, {"charge": "0", "formation_energy_eV": {"HSE06": 2.56, "HISS": 2.7, "r²SCAN": 2.55}, "in_HSE06": {"net_spin_moment_mu_B": 0, "atoms": [{"atom": "Si248", "bonds_angstrom": {"C154": 2.048, "Si121": 2.181, "Si141": 2.192, "Si131": 2.352}, "bond_angles_degrees": [97.0, 98.4, 98.7, 99.2, 104.4, 152.6], "iao_charge": 0.08}, {"atom": "C154", "bonds_angstrom": {"Si153": 1.783, "Si155": 1.859, "Si135": 1.893, "Si248": 2.048}, "bond_angles_degrees": [81.3, 106.8, 108.3, 112.2, 113.4, 127.9], "iao_charge": -1.07, "iao_charge_in_the_clean_stack": -0.63}, {"atom": "O241", "bonds_angstrom": {"Si153": 1.6, "Si179": 1.666}, "bond_angles_degrees": [94.1], "iao_charge": -0.92, "iao_charge_in_the_clean_stack": -0.66}], "new_bonds_angstrom": {"Si121–Si248": 2.18, "Si131–Si248": 2.35, "Si141–Si248": 2.19, "Si153–O241": 1.6, "C154–Si248": 2.05}, "broken_bonds_angstrom": {"C154–O241": 2.93}, "largest_move_of_a_host_atom_angstrom": {"within 5 Å": 1.28, "beyond": 0.9}, "localised_orbitals": [{"eV": 0.08, "spin": "both", "filling": 1.0, "share_on_the_near_atoms": 0.65, "largest_shares": {"Si248": 0.2, "Si121": 0.12, "C114": 0.06, "C122": 0.05}}, {"eV": 0.14, "spin": "both", "filling": 1.0, "share_on_the_near_atoms": 0.68, "largest_shares": {"Si248": 0.2, "Si141": 0.12, "Si131": 0.07, "C142": 0.06}}], "included_correction_for_periodic_images_eV": 0.0, "near_atoms_angstrom": {"Si248": [0.0, 0.0, 0.0], "C154": [-0.49, 1.78, 0.9], "Si121": [-0.85, 0.38, -1.97], "Si141": [2.14, 0.4, -0.24], "Si131": [0.08, -2.35, -0.07], "Si153": [-0.96, 0.67, 2.21], "O213": [0.37, -0.15, 2.73], "C146": [-2.47, -0.28, 1.49], "C122": [-0.77, 2.25, -1.9], "C142": [2.02, 2.26, -0.31], "C114": [-2.57, -0.33, -1.78], "Si135": [-1.62, 2.71, -0.3], "Si155": [1.09, 2.7, 1.24], "C152": [2.9, -0.29, 1.34], "Si133": [-3.35, 0.28, -0.15], "C100": [0.15, -0.34, -3.36], "C120": [2.87, -0.33, -1.79], "O241": [-1.71, 1.24, 3.51], "Si179": [-3.19, 0.6, 3.07]}}, "change of HSE06's formation energy in a cell of twice the area, eV": 0.05, "higher_forms_without_the_electronic_search": {"r²SCAN": [{"eV_higher": 0.63, "net_spin_moment_mu_B": 0, "new_bonds_angstrom": {"Si121–Si248": 2.19, "Si131–Si248": 2.23, "Si141–Si248": 2.29, "C146–Si248": 1.95, "Si153–O241": 1.64, "Si179–O230": 1.78}, "broken_bonds_angstrom": {"C146–Si179": 3.28, "C154–O241": 3.09}}, {"eV_higher": 0.95, "net_spin_moment_mu_B": 0, "new_bonds_angstrom": {"Si121–Si248": 2.25, "Si131–Si248": 2.36, "Si141–Si248": 2.36, "C146–Si248": 2.19, "Si153–O241": 1.58, "Si153–O243": 1.8, "C154–Si248": 2.14}, "broken_bonds_angstrom": {"C146–Si153": 2.93, "C154–O241": 2.81}}, {"eV_higher": 1.16, "net_spin_moment_mu_B": 0, "new_bonds_angstrom": {"Si121–Si248": 2.19, "Si131–Si248": 2.25, "Si141–Si248": 2.2, "C146–C154": 1.61, "Si153–Si155": 2.29, "Si153–O241": 1.61, "C154–Si248": 1.85}, "broken_bonds_angstrom": {"C146–Si153": 2.79, "C154–Si155": 3.28, "C154–O241": 2.69}}, {"eV_higher": 2.51, "net_spin_moment_mu_B": 0, "new_bonds_angstrom": {"Si121–Si248": 2.15, "Si131–Si248": 2.15, "Si141–Si248": 2.14, "Si153–Si248": 2.12}}]}}, {"charge": "−1", "formation_energy_eV": {"HSE06": 5.82, "HISS": 6.35, "r²SCAN": 5.27}, "in_HSE06": {"net_spin_moment_mu_B": 1, "atoms": [{"atom": "Si248", "bonds_angstrom": {"Si121": 2.186, "Si141": 2.189, "Si131": 2.242, "Si153": 2.403}, "bond_angles_degrees": [101.1, 101.6, 101.6, 111.6, 116.4, 121.8], "iao_charge": -0.19}, {"atom": "C154", "bonds_angstrom": {"Si153": 1.786, "Si155": 1.795, "Si135": 1.809}, "bond_angles_degrees": [113.0, 118.8, 127.6], "iao_charge": -1.13, "iao_charge_in_the_clean_stack": -0.63}, {"atom": "O241", "bonds_angstrom": {"Si179": 1.63, "Si153": 1.642}, "bond_angles_degrees": [95.5], "iao_charge": -0.94, "iao_charge_in_the_clean_stack": -0.66}], "new_bonds_angstrom": {"Si121–Si248": 2.19, "Si131–Si248": 2.24, "Si141–Si248": 2.19, "Si153–O241": 1.64, "Si153–Si248": 2.4}, "broken_bonds_angstrom": {"C154–O241": 2.8}, "largest_move_of_a_host_atom_angstrom": {"within 5 Å": 1.3, "beyond": 0.89}, "hirshfeld_spins": {"C154": 0.25, "Si248": 0.23, "Si131": 0.07, "Si153": 0.07}, "hyperfine_couplings_MHz": [{"atom": "Si248", "isotope": "Si-29", "isotropic": -430.6, "principal_values": [-496.9, -400.8, -394.0]}, {"atom": "C154", "isotope": "C-13", "isotropic": 54.8, "principal_values": [23.6, 24.3, 116.4]}, {"atom": "Si131", "isotope": "Si-29", "isotropic": -67.1, "principal_values": [-86.1, -57.8, -57.4]}, {"atom": "C146", "isotope": "C-13", "isotropic": 34.9, "principal_values": [30.6, 31.3, 42.8]}], "localised_orbitals": [{"eV": 0.66, "spin": "down", "filling": 1.0, "share_on_the_near_atoms": 0.69, "largest_shares": {"Si248": 0.21, "Si121": 0.12, "C114": 0.07, "Si141": 0.06}}, {"eV": 0.72, "spin": "up", "filling": 1.0, "share_on_the_near_atoms": 0.71, "largest_shares": {"Si248": 0.18, "Si141": 0.13, "C146": 0.07, "C154": 0.06}}, {"eV": 1.02, "spin": "down", "filling": 1.0, "share_on_the_near_atoms": 0.75, "largest_shares": {"C154": 0.18, "Si248": 0.17, "Si141": 0.09, "C146": 0.09}}, {"eV": 2.51, "spin": "up", "filling": 1.0, "share_on_the_near_atoms": 0.81, "largest_shares": {"Si248": 0.25, "C154": 0.23, "Si131": 0.07, "C146": 0.06}}], "included_correction_for_periodic_images_eV": 0.09, "near_atoms_angstrom": {"Si248": [0.0, -0.19, 0.04], "Si121": [-0.84, 0.37, -1.9], "Si141": [2.09, 0.39, -0.23], "Si153": [-0.9, 0.67, 2.09], "Si131": [0.11, -2.42, -0.14], "C154": [-0.59, 2.1, 1.07], "O213": [0.41, -0.1, 2.8], "C146": [-2.5, -0.27, 1.47], "C122": [-0.77, 2.23, -1.87], "C142": [1.99, 2.25, -0.28], "C114": [-2.58, -0.34, -1.78], "C152": [2.9, -0.29, 1.33], "Si135": [-1.62, 2.75, -0.26], "Si155": [1.07, 2.77, 1.28], "C100": [0.14, -0.34, -3.34], "Si133": [-3.35, 0.29, -0.15], "C120": [2.86, -0.33, -1.78], "O241": [-1.64, 1.14, 3.48], "Si179": [-3.12, 0.61, 3.05]}}, "change of HSE06's formation energy in a cell of twice the area, eV": 0.03, "higher_forms_without_the_electronic_search": {"r²SCAN": [{"eV_higher": 0.78, "net_spin_moment_mu_B": 1, "new_bonds_angstrom": {"Si121–Si248": 2.19, "Si131–Si248": 2.24, "Si141–Si248": 2.28, "C146–Si248": 1.98, "Si153–O241": 1.62}, "broken_bonds_angstrom": {"C146–Si179": 2.97, "C154–O241": 2.89}}]}}, {"charge": "−2", "formation_energy_eV": {"HSE06": 9.27, "HISS": 10.25, "r²SCAN": 8.31}, "in_HSE06": {"net_spin_moment_mu_B": 0, "atoms": [{"atom": "Si248", "bonds_angstrom": {"Si141": 2.181, "Si121": 2.188, "Si131": 2.198, "Si153": 2.313}, "bond_angles_degrees": [99.2, 102.2, 103.1, 110.2, 118.4, 120.7], "iao_charge": -0.35}, {"atom": "C154", "bonds_angstrom": {"Si135": 1.766, "Si155": 1.767, "Si153": 1.819}, "bond_angles_degrees": [108.3, 118.1, 121.8], "iao_charge": -1.25, "iao_charge_in_the_clean_stack": -0.63}, {"atom": "O241", "bonds_angstrom": {"Si179": 1.608, "Si153": 1.688}, "bond_angles_degrees": [96.3], "iao_charge": -0.95, "iao_charge_in_the_clean_stack": -0.66}], "new_bonds_angstrom": {"Si121–Si248": 2.19, "Si131–Si248": 2.2, "Si141–Si248": 2.18, "Si153–O241": 1.69, "Si153–Si248": 2.31}, "broken_bonds_angstrom": {"C154–O241": 2.71}, "largest_move_of_a_host_atom_angstrom": {"within 5 Å": 1.33, "beyond": 0.88}, "localised_orbitals": [{"eV": 1.09, "spin": "both", "filling": 1.0, "share_on_the_near_atoms": 0.7, "largest_shares": {"Si248": 0.18, "Si121": 0.08, "Si131": 0.08, "C154": 0.07}}, {"eV": 1.22, "spin": "both", "filling": 1.0, "share_on_the_near_atoms": 0.7, "largest_shares": {"Si248": 0.18, "C154": 0.08, "Si121": 0.08, "Si141": 0.06}}, {"eV": 1.58, "spin": "both", "filling": 1.0, "share_on_the_near_atoms": 0.73, "largest_shares": {"C154": 0.18, "Si248": 0.14, "C146": 0.11, "Si141": 0.09}}, {"eV": 3.06, "spin": "both", "filling": 1.0, "share_on_the_near_atoms": 0.75, "largest_shares": {"C154": 0.29, "Si248": 0.19, "Si153": 0.05, "C146": 0.05}}], "included_correction_for_periodic_images_eV": 0.38, "near_atoms_angstrom": {"Si248": [0.01, -0.27, 0.06], "Si121": [-0.83, 0.35, -1.86], "Si141": [2.07, 0.37, -0.23], "Si153": [-0.85, 0.67, 1.99], "Si131": [0.13, -2.45, -0.17], "C154": [-0.69, 2.32, 1.23], "O213": [0.44, -0.07, 2.85], "C146": [-2.54, -0.26, 1.45], "C122": [-0.78, 2.22, -1.85], "C142": [1.97, 2.24, -0.27], "C114": [-2.57, -0.34, -1.78], "C152": [2.9, -0.28, 1.32], "Si135": [-1.61, 2.77, -0.2], "Si155": [1.01, 2.8, 1.31], "C100": [0.14, -0.34, -3.34], "Si133": [-3.36, 0.29, -0.16], "C120": [2.87, -0.34, -1.79], "O241": [-1.6, 1.06, 3.46], "Si179": [-3.08, 0.61, 3.02]}}, "change of HSE06's formation energy in a cell of twice the area, eV": -0.05, "higher_forms_without_the_electronic_search": {"r²SCAN": [{"eV_higher": 0.76, "net_spin_moment_mu_B": 0, "new_bonds_angstrom": {"Si121–Si248": 2.19, "Si131–Si248": 2.23, "Si141–Si248": 2.28, "C146–Si248": 1.94, "Si153–O241": 1.6}, "broken_bonds_angstrom": {"C146–Si179": 3.03, "C154–O241": 2.86}}, {"eV_higher": 0.89, "net_spin_moment_mu_B": 0, "new_bonds_angstrom": {"Si121–Si248": 2.4, "Si131–Si248": 2.47, "Si141–Si248": 2.41, "C146–Si248": 2.09, "Si153–O241": 1.63, "C154–Si248": 2.08, "O213–Si248": 1.81}, "broken_bonds_angstrom": {"C146–Si153": 3.78, "Si153–O213": 3.2, "C154–O241": 2.76}}]}}], "to_add_to_HSE06's_formation_energies_eV": {"with Si from 4H-SiC that is in equilibrium with the element C": 0.55, "with C from 4H-SiC that is in equilibrium with the element Si": -0.55}, "charges_tried_and_not_held": {"r²SCAN": {"+4": "a hole lay in the stack's own filled states, wholly or in part", "+3": "a hole lay in the stack's own filled states, wholly or in part"}}, "agreement_of_the_functionals": {"formation_energies_of_one_sign": "5 of 5"}, "run_times": ["r²SCAN relaxation in our DFT code (247 atoms): 31 s on 16 vCPUs (AMD EPYC).", "search of the defect's forms with the learned potential PET-MAD, 2 runs (247 atoms): 523 to 530 s each on 16 vCPUs (AMD EPYC, Intel Xeon).", "r²SCAN single point with a search for lower states in our DFT code (247 atoms): 78 s on 16 vCPUs (AMD EPYC).", "r²SCAN rough single points on the proposed forms in our DFT code, 4 runs (247 atoms): 56 to 80 s each on 16 vCPUs (AMD EPYC, AMD EPYC 9755).", "r²SCAN relaxation in our DFT code, 41 runs (247 atoms): 9 to 23 s each on one H100.", "relaxations with a learned potential, and not DFT, 10 runs (247 atoms): 4 to 15 s each on one shared H100.", "r²SCAN single point with a search for lower states in our DFT code, 5 runs (247 atoms): 10 to 13 s each on one H100.", "HSE06 relaxation in our DFT code (247 atoms): 183 s on 16 vCPUs (AMD EPYC).", "HSE06 single point with a search for lower states in our DFT code (247 atoms): 29 s on one H200.", "HSE06 relaxation in our DFT code, 10 runs (247 to 494 atoms): 14 to 58 s each on one H100.", "HSE06 single point with a search for lower states in our DFT code, 11 runs (247 atoms): 26 to 51 s each on one H100.", "HISS single point with a search for lower states in our DFT code, 5 runs (247 atoms): 44 to 61 s each on one H100.", "HISS single point with a search for lower states in our DFT code (247 atoms): 47 s on one H200.", "TASK single point with a search for lower states in our DFT code, 5 runs (247 atoms): 11 to 15 s each on one H100.", "TASK single point with a search for lower states in our DFT code (247 atoms): 69 s on 16 vCPUs (AMD EPYC).", "HSE06 relaxation in our DFT code (494 atoms): 749 s on 32 vCPUs (AMD EPYC)."]}